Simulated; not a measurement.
{"formula": "Cu2CdSiTe2S2", "space_group": "Fmm2", "property": "point defect", "of": {"defect": "F on S's site"}, "method": {"name": "DD-RSH-CAM supercell at one k-point, with the atoms held where r²SCAN left them after a search in PBEsol, and corrected for its size", "program": "VASP 6.6.1, with our DFT code for the band gap and the permittivities, and pydefect 0.10.1 for the correction", "known_error": "Seventeen donors' levels were 0.19 eV from measured ones on average, but the six deeper than 0.1 eV were 0.4 off and the worst 1.7."}, "notes": ["Charges from +1 to −1 were calculated, in a supercell of 48 atoms whose images lie 10.7 Å apart. There, at one mean-value k-point, away from Γ, VASP relaxed eleven defect structures with PBEsol, and then, with r²SCAN, the best at each charge that the defect held. A relaxation stops, often at its first step in the second functional, once it is predicted to gain under 4 meV more in the first or 8 meV in the second, and that gain is counted. One that runs out of steps may have up to 50 meV left. The size correction (after Kumagai and Oba) uses a static permittivity of 10.9 to 12.3 by axis.", "Only the nearest neighbours are listed, so longer bonds may be left out.", "The remaining notes are on the crystal's structure and ground state.", "r²SCAN puts Cu's and Ag's filled d levels too high, so such a compound's gap is typically 0.6 to 1.1 eV too narrow, and can close."], "caution": "Some of these results are doubtful; see the notes after them.", "values": {"host_band_gap_eV": 1.32, "stable_charges": [1, 0], "transition_levels": [{"charges": "+1/0", "above_valence_band_eV": null, "below_conduction_band_eV": null}]}, "structure": {"cell": {"a": 8.194, "b": 8.265, "c": 11.006}, "sites": [["Cu", "8b", 0.25, 0.25, 0], ["Cd", "4a", 0, 0, 0.2079], ["Si", "4a", 0, 0, 0.7114], ["Te", "8c", 0, 0.231, 0.859], ["S", "8d", 0.2143, 0, 0.5947]], "relaxed_in": "r²SCAN", "starting_structure": "a calculated one from the Open Quantum Materials Database"}, "ground_state": {"method": "r²SCAN", "program": "our DFT code", "energy_above_hull_meV_per_atom": 77, "magnetic_order": "none"}, "notes_on_the_results": {"notes": ["VASP then ran DD-RSH-CAM on three of the defect's structures and on the perfect cell, with the atoms held. Those are the states that were stable in r²SCAN or might become so, and the hybrid hasn't tested any other charge. The valence-band top is the perfect cell's highest level, moved by r²SCAN's step from its k-point to the true top, and the gap of 1.3 eV is DD-RSH-CAM's by our DFT code. These values leave out spin–orbit coupling, which narrows the ground state's gap by 0.02 eV. DD-RSH-CAM's share of exact exchange falls from 100% at short range to 11% at long range, which is the inverse of the crystal's electronic permittivity, and is half way between at 0.4 Å. In our tests DD-RSH-CAM gives Cu₂O its measured gap, but makes those of CuCl, CuBr and CuI 0.5 to 0.8 eV too wide.", "A carrier that is widely spread in r²SCAN isn't shown to be localised in the hybrid. In so small a cell its exchange with itself and the size correction then make its level too deep, so that isn't settled.", "As the Fermi level rises through the gap, the defect's charge goes from +1 to 0. (+1/0) isn't settled, and came out 1.29 eV above the valence-band top and 0.02 eV below the conduction-band bottom. No negative state was found to be stable in the gap.", "Counting from the valence-band top, the study from r²SCAN's energies, in HSE06's gap of 1.2 eV, has (+1/0) shallow, about 0.021 eV from the conduction-band bottom by a hydrogen-like model.", "At a charge of +1, it has 1 Si at 1.62 Å, where S had 1 Si at 2.18 Å, 2 Cu at 2.33 Å and 1 Cd at 2.65 Å (of which 2 Cu are now 3.48 to 3.60 Å away and 1 Cd is now 3.87 Å away), and lies 0.8 Å off the site, and 2 Cu atoms have moved 0.9 Å away from the defect's site. At a charge of 0, with one unpaired electron and 41% of the atoms' spin on one Cd, it has 1 Si at 1.62 Å, where S had 1 Si at 2.18 Å, 2 Cu at 2.33 Å and 1 Cd at 2.65 Å (of which 2 Cu are now 3.47 to 3.54 Å away and 1 Cd is now 3.07 Å away), and lies 0.8 Å off the site, and 2 Cu atoms have moved 0.8 to 0.9 Å away from the defect's site.", "At a charge of 0, DD-RSH-CAM leaves a force of 0.7 eV/Å, net of any in the perfect cell, on an atom, so that state might gain up to some tenths of an eV by relaxing."]}, "run_times": {"this_property": ["Our DFT code, r²SCAN DFPT permittivity and Born charges with their ground state (8 atoms, 200 k-points, further k-points of its own for the field's response): 69 s on 16 vCPUs (AMD EPYC).", "Our DFT code, RPA@r²SCAN dielectric matrix at one q-point with its ground state (8 atoms, 4 k-points, 777 empty bands, 150 eV screening cutoff): 35 s on 16 vCPUs (Intel Xeon).", "Our DFT code, DD-RSH-CAM single point (8 atoms, 75 k-points): 74 s on 16 vCPUs (Intel Xeon).", "Our DFT code, DD-RSH-CAM's screened stand-in single point with band energies (8 atoms, 75 k-points, bands at 1 k-point): 41 s on 16 vCPUs (AMD EPYC).", "Our DFT code, r²SCAN single point (8 atoms, 4×4×4 k-mesh): 12 s on 4 vCPUs (AMD EPYC).", "Our DFT code, HSE06 single point with band energies (8 atoms, 75 k-points, bands at 1 k-point): 56 s on 16 vCPUs (AMD EPYC).", "Our DFT code, r²SCAN single point with band energies (8 atoms, 5×5×5 k-mesh, bands at 4 k-points): 17 s on 4 vCPUs (AMD EPYC).", "Our DFT code, r²SCAN DFPT Γ-point phonons, permittivity and Born charges with their ground state (8 atoms, 200 k-points, further k-points of its own for the field's response): 84 s on 16 vCPUs (AMD EPYC).", "pydefect, finite-size charge corrections, 12 runs: 2 to 3 s each on 4 vCPUs (AMD EPYC), summing to 26 s.", "Its runs, timed or not, include those on the perfect crystal, and the semilocal search for the defect's structures."]}}